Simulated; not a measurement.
{"step": "N2* → 2 N*", "face": "C49-TiSi₂(021)", "about": "Part of a network of reactions for the thermal atomic layer deposition of TiSi2 on itself. The slab was cut from the crystal at rev-vdW-DF2's lattice (a = 3.537, b = 13.585, c = 3.572 Å), and is 8.6 Å thick, with its lowest 56% of atoms held and Si outermost. In rev-vdW-DF2 it had the lowest surface energy, by only 0.1%, of 34 endings of 9 low-index faces that aren't polar, each in its smallest cell, at chemical potentials midway between those of the film's equilibria with its two neighbouring solids. In rev-vdW-DF2's tests of this slab with Cl, CO and an adatom, a finer k-mesh than the energies' moved an energy of adsorption by up to 0.010 eV (0.7%), a wider cell (where the site was the same) by 0.01 eV (0.8%), and more held layers by 0.04 eV (3.3%), where the percentages are of those energies' mean size. By rev-vdW-DF2's static energies this ending would take up more Si even at the film's Si-poor limit, so a lone fragment here binds to a face that would probably be partly covered. The solid TiSi2 of a cycle's reactions is the usual form, against which this one's static energy is -0.015 eV an atom in rev-vdW-DF2. The film is taken to be this form of the crystal, though it may grow in another, or be amorphous.", "method": "Plane-wave PAW DFT in our DFT code. rev-vdW-DF2 made the structures and vibrations, from starts that learned potentials proposed, and r²SCAN+rVV10, optB88-vdW and RPBE are single points on those structures. optB88-vdW is close kin to rev-vdW-DF2, so their agreement shows little, and RPBE has no dispersion, so it binds large fragments too weakly. A star marks what is adsorbed. Each fragment is alone in its cell on a clean face, where a film that grows is crowded and rough. Energies are electronic, with no zero-point energy unless they say so. The slab is Ti30Si60, with its lowest 50 atoms held, in a cell of 1.36 nm² by 22.5 Å, with a dipole correction. Its k-mesh is 2×2 shifted for structures and 3×3 for energies, which are extrapolated from a Gaussian smearing of 0.2 eV. Each energy had a search for lower electronic states. rev-vdW-DF2's also tested for a magnet, and the other methods have spin only where it found one. Wavenumbers are with the slab held still, so by the reduced mass the stretch of a bond to one of its atoms is too low, by up to about half where that atom is much the lighter. Reactants and products are each at their lowest found, and apart, from runs that aren't among those timed here. Free molecules and solids were relaxed in rev-vdW-DF2 too, in cells and meshes of their own, and each method has one cutoff for them and the slab. Atoms count as bonded within 1.22 times the sum of their covalent radii plus 0.1 Å, and hollows of different stacking aren't told apart.", "search": "The learned potential PET-MAD began 18 scans and 40 guesses with the bonds half made, and refined the lowest, which it also tried at 24 other places. Another learned potential climbed from 32 copies of the lowest tops. DFT tried 2 of the lowest paths, and a lower one may exist. Moves between sites and conformers are taken to be faster than the step. One calculator jumped between all these structures, which is the likely cause of any warning on its trajectory's energy.", "known_errors": ["Against 15 barriers of small molecules on Ru, Rh, Ir and NiAl, derived from measurements (three are those of functionals that match molecular beams, one of them RPBE), the mean absolute error was 0.41 eV (46% of the mean size) in rev-vdW-DF2, 0.50 (55%) in r²SCAN+rVV10, 0.35 (39%) in optB88-vdW and 0.16 (18%) in RPBE. On average rev-vdW-DF2 put the 7 from the gas 0.56 eV (77%) too low, the 5 splittings on the surface 0.29 eV (31%) too low and the 3 recombinations 0.28 eV (22%) too high. In rev-vdW-DF2, 29 differences between them of over 0.2 eV (0.87 on average) were 58% off, and 86% had the right sign. So rev-vdW-DF2 missed our pass mark (0.2 eV and 25%, with differences under 50% off and 85% right in sign). RPBE met it. Trends between faces are barely tested. No measured case had a halogen, a precursor or a large ligand, or was on Mo or a silicide.", "A random 162 steps were searched again on PET-MAD alone, about three times as hard and from another seed. In rev-vdW-DF2 its top was over 0.1 eV lower (about 14% of a typical barrier) in 24, and that much higher in 11. Only 10 of the lower ones were converged saddles that lead to the products, and those were at most 0.5 eV lower.", "As a test of the program alone, VASP made r²SCAN+rVV10 single points on the same structures for 1099 steps of smaller fragments without spin. Its barriers differed from our DFT code's by a mean 0.004 eV (0.6% of their mean size), and by at most 0.03."], "outcome": "The top is a saddle that was converged on DFT's forces, with a negative curvature along its mode. DFT relaxations from its two sides gave the structures before and after it. Those could stop at 0.05 eV/Å, so either may be a shelf and no true minimum.", "top_above_the_reactants_eV": {"rev-vdW-DF2": 0.12, "r²SCAN+rVV10": 0.12, "optB88-vdW": 0.08, "RPBE": 0.13, "range": "0.05 eV, 44% of their mean size (0.04 eV without RPBE)"}, "top_above_the_free_molecule_eV": {"rev-vdW-DF2": -0.29, "r²SCAN+rVV10": -0.24, "optB88-vdW": -0.26, "RPBE": 0.58, "range": "0.87 eV, 254% of their mean size (0.05 eV without RPBE)", "signs": "differ, but only by RPBE's"}, "reaction_energy_eV": {"rev-vdW-DF2": -2.3, "r²SCAN+rVV10": -2.51, "optB88-vdW": -2.46, "RPBE": -2.18, "range": "0.33 eV, 14% of their mean size (0.21 eV without RPBE)", "signs": "agree"}, "rates": {"about": "By transition-state theory, at kT/h over the highest in free energy of the top and the two sides, with no tunnelling, diffusion or count of equivalent paths. Where two fragments meet, a constant is per site, and is to be multiplied by both coverages. The adsorbate's atoms vibrate harmonically on a rigid slab, with imaginary modes and those under 50 cm⁻¹ raised to that, which understates the entropy of what is loosely bound.", "°C": [200, 300, 400], "forward": {"rev-vdW-DF2_zero_point_change_to_the_top_eV": -0.04, "rev-vdW-DF2_prefactor_over_the_top_at_300_°C_per_s": "9.5e+12", "log10_rate_constant_per_s": {"rev-vdW-DF2": [12.1, 12.3, 12.4], "r²SCAN+rVV10": [12.1, 12.3, 12.4], "optB88-vdW": [12.5, 12.7, 12.8], "RPBE": [12.0, 12.2, 12.4], "range": [0.5, 0.5, 0.4], "range_without_RPBE": [0.4, 0.4, 0.4]}}, "backward": {"rev-vdW-DF2_zero_point_change_to_the_top_eV": -0.02, "rev-vdW-DF2_prefactor_over_the_top_at_300_°C_per_s": "3.6e+12", "log10_rate_constant_per_s": {"rev-vdW-DF2": [-13.1, -8.6, -5.4], "r²SCAN+rVV10": [-15.3, -10.4, -7.0], "optB88-vdW": [-14.3, -9.6, -6.3], "RPBE": [-11.8, -7.6, -4.6], "range": [3.5, 2.8, 2.4], "range_without_RPBE": [2.2, 1.8, 1.6]}}, "from_the_gas": {"about": "Of an ideal gas that is trapped at every collision, and then either leaves or takes this step, on 15 sites a nm².", "collisions_per_site_and_s_at_10_Pa": [15000.0, 14000.0, 13000.0], "log10_chance_per_collision": {"rev-vdW-DF2": [-0.9, -1.4, -1.7], "r²SCAN+rVV10": [-1.4, -1.8, -2.0], "optB88-vdW": [-1.2, -1.6, -1.9], "RPBE": [-10.2, -9.0, -8.2], "range": [9.3, 7.6, 6.5], "range_without_RPBE": [0.5, 0.4, 0.3]}}}, "in_rev-vdW-DF2": {"apart": {"N2*": "N to 2 Si and 1 Ti (×2)", "N*": "N to 2 Si and 2 Ti"}, "along_the_path": {"before": {"eV_against_the_top_on_the_structures_mesh": -0.12, "parting_N1–N2_Å": 1.44, "bonded": "N to 2 Si and 1 Ti (×2)"}, "top": {"eV_against_the_top_on_the_structures_mesh": 0.0, "parting_N1–N2_Å": 1.71, "bonded": "N to 2 Si and 1 Ti (×2)"}, "after": {"eV_against_the_top_on_the_structures_mesh": -2.39, "parting_N1–N2_Å": 3.45, "bonded": "N to 2 Si and 2 Ti (×2)"}}, "at_the_top": {"bonds_to_the_slab_Å": {"N1–Si(s)": [1.84, 1.86], "N1–Ti(s)": [2.11], "N2–Si(s)": [1.84, 1.86], "N2–Ti(s)": [2.11]}, "own_bonds_Å": {"N1–N2": 1.71}, "bader_charge_e": -2.99, "bader_charges_e": {"N1": -1.49, "N2": -1.49}, "work_function_eV": {"clean": 4.95, "with_it": 4.91}, "d_band_centre_of_the_bonded_atoms_when_clean_eV": 1.01, "largest_move_of_a_slab_atom_Å": 0.28, "wavenumbers_cm-1": "479i 376 436 455 554 706", "structure_Å": "N1 0.00 0.00 0.42; N2 -1.29 1.12 0.42; Ti(s) -0.82 0.36 -1.49; Si(s) 1.65 0.49 -0.22; Si(s) -0.54 -1.75 0.12; Si(s) -1.04 2.82 -0.22; Si(s) -2.95 0.34 0.12"}}, "notes": ["In RPBE the reactant lies above the free molecule at this structure, so that method's rates here mean little.", "No barrier was sought between the gas and its adsorbed state."], "run_times": ["a search for a fragment's poses with the learned potential PET-MAD (92 atoms): 240 s on 16 vCPUs (Intel Xeon).", "a search for a step's saddles with the learned potential PET-MAD (92 atoms): 359 s on 16 vCPUs (AMD EPYC).", "rev-vdW-DF2 search for a saddle and its ends in our DFT code, with the learned potential PET-MAD choosing the steps (92 atoms): 420 s on 16 vCPUs (AMD EPYC).", "rev-vdW-DF2 relaxation of a slab in our DFT code (90 atoms): 52 s on 16 vCPUs (Intel Xeon).", "rev-vdW-DF2 single point on a slab in our DFT code, with a search for lower electronic states, 3 runs (90 to 92 atoms): 19 to 250 s each on 16 vCPUs (AMD EPYC).", "r²SCAN+rVV10 single point on a slab in our DFT code, with a search for lower electronic states, 2 runs (90 to 92 atoms): 129 to 239 s each on 16 vCPUs (AMD EPYC, Intel Xeon).", "optB88-vdW single point on a slab in our DFT code, with a search for lower electronic states, 2 runs (90 to 92 atoms): 46 to 57 s each on 16 vCPUs (AMD EPYC).", "RPBE single point on a slab in our DFT code, with a search for lower electronic states, 2 runs (90 to 92 atoms): 59 to 92 s each on 16 vCPUs (Intel Xeon).", "searches for saddles and their ends with a learned potential, and not DFT (92 atoms): 11 s on one shared H100.", "rev-vdW-DF2 force constants of an adsorbate by finite differences in our DFT code (92 atoms): 159 s on 16 vCPUs (AMD EPYC)."]}